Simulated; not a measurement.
{"formula": "EuAg2SnS4", "space_group": "I222", "property": "electric field gradients and quadrupole couplings", "method": {"name": "r²SCAN", "program": "dft", "known_error": "In our tests on 74 crystals, none a known magnet or with a U, 83 quadrupole couplings lay typically 10% from the measured ones, but small ones can be far off, and in four salts with nearly degenerate d orbitals Fe's Mössbauer splittings were mostly 1.6 to 3 times too large."}, "notes": ["The gradients are for atoms at rest. Vzz is the tensor's principal value of largest size. A coupling is the size of eQVzz/h, for the isotope's tabulated quadrupole moment Q (Stone, IAEA, INDC(NDS)-0833, 2021).", "Spin–orbit coupling is left out, which can move the gradients at and beside Eu and Sn. In our tests it moved some heavy elements' by next to nothing, and Bi's in Bi₂Se₃ by over half.", "We haven't compared a gradient at Eu with measurement, so the known error doesn't cover it.", "The gradients are those of the magnetic state, whose order, uneven filling of the orbitals or slight distortion can give a site a gradient or an asymmetry that the structure's symmetry forbids. Where it makes a site's atoms differ, the largest is given. An NQR line leaves out the hyperfine field of that order, which would split it.", "The remaining notes are on the crystal's structure and ground state.", "r²SCAN can make the volume of a compound of divalent Eu 5% too small.", "r²SCAN puts europium's filled 4f states too high, so the real gap may be much wider than r²SCAN's.", "The ground state's two gaps alone don't show whether spin–orbit coupling has inverted the bands.", "With spin–orbit coupling a gap in r²SCAN is usually too narrow, unless the bands are inverted, so it needn't be nearer the real one than the gap without.", "r²SCAN can choose the wrong magnetic order, or give one to a crystal that really has none."], "caution": "Some of these results are doubtful; see the notes after them.", "values": {"sites": {"Ag": {"Vzz_1e21_V_per_m2": -13.0, "asymmetry": 0.92}, "Eu": {"Vzz_1e21_V_per_m2": -5.49, "asymmetry": 0.09, "isotope": "151Eu", "quadrupole_coupling_size_MHz": 120, "highest_NQR_line_MHz": 35.9}, "Sn": {"Vzz_1e21_V_per_m2": 0.62, "asymmetry": 0.16}, "S": {"Vzz_1e21_V_per_m2": 11.0, "asymmetry": 0.61, "Vzz_axis": "towards a neighbouring Sn", "isotope": "33S", "quadrupole_coupling_size_MHz": 18.5, "highest_NQR_line_MHz": 9.83}}}, "structure": {"cell": {"a": 6.927, "b": 7.088, "c": 7.686}, "sites": [["Ag", "4i", 0, 0, 0.3063], ["Eu", "2b", 0.5, 0, 0], ["Sn", "2d", 0, 0.5, 0], ["S", "8k", 0.2018, 0.3049, 0.1801]], "relaxed_in": "r²SCAN", "starting_structure": "a calculated one from the Open Quantum Materials Database"}, "ground_state": {"method": "r²SCAN", "program": "dft", "energy_above_hull_meV_per_atom": 42, "magnetic_order": "antiferromagnetic", "kind_of_order_is_decided_in_this_method": false}, "notes_on_the_results": {"notes": ["By Löwdin's projections, S's p orbital along the axis of Vzz holds 1.37 electrons, and the two across it 1.70 each on average. These counts move charge from anions to cations, so they compare only between sites with like neighbours, and to about 0.03 electron. In our tests such counts followed large changes of a gradient, but not always those of about 10%.", "Where the asymmetry is near 1, Vzz's sign and axis say little.", "The remaining notes are on the crystal's structure and ground state.", "The magnetic order is undecided, since the lowest states are too close to rank with confidence."]}, "run_times": {"this_property": ["r²SCAN single point with electric field gradients (16 atoms, 96 k-points, spin-polarised): 30 s on 16 vCPUs (Intel Xeon).", "r²SCAN single point (16 atoms, 96 k-points, spin-polarised): 52 s on 16 vCPUs (Intel Xeon).", "Together these used 22 vCPU-minutes."]}}